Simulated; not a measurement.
{"material": "amorphous Ta₇₁Hf₁₇Zr₁₂ oxide", "nominal_atomic_percent": {"Hf": 5.07, "O": 70.19, "Ta": 21.16, "Zr": 3.58}, "how_its_cells_were_made": "The learned potential PET-MAD-S 1.6 cooled 6 melts of about 100 atoms (starting temperature 4300 to 4500 K) at 95 to 99 K/ps, with its pressure corrected to DFT's, to 45% of their starting temperature, and then to 300 K in a few ps. VASP, in r²SCAN+rVV10 without spin, then relaxed each glass's atoms and volume at 0 K. Springs kept the hot anions from pairing. So fast a quench leaves more disorder than a real glass has, and the composition may really crystallise or unmix.", "cell": "Number 1 of 6. One cell's values scatter about the glass's.", "atoms_in_the_cell": {"Hf": 5, "O": 73, "Ta": 22, "Zr": 4}, "structure": {"method": "A learned potential's quench, last relaxed in r²SCAN+rVV10 by our DFT code.", "cubic_cell_side_angstrom": 11.277, "positions_angstrom": {"Hf": [[3.47, 3.37, 7.2], [3.3, 1.24, 10.07], [1.15, 5.12, 0.77], [2.08, 9.41, 4.81], [9.0, 4.73, 8.95]], "O": [[0.6, 11.24, 1.87], [0.05, 4.09, 10.48], [9.65, 6.92, 3.63], [1.14, 11.16, 4.5], [3.9, 7.78, 10.02], [11.07, 4.84, 4.27], [2.71, 10.26, 6.67], [7.15, 2.39, 7.13], [7.07, 5.14, 9.33], [1.57, 7.1, 1.18], [5.97, 4.04, 3.79], [6.8, 1.1, 9.93], [7.87, 10.55, 5.15], [0.86, 8.24, 5.92], [10.38, 2.46, 5.68], [3.2, 1.2, 3.15], [10.65, 5.44, 1.59], [9.17, 10.88, 2.83], [2.07, 3.27, 8.72], [2.17, 4.41, 5.97], [6.1, 9.41, 9.85], [10.81, 4.05, 7.69], [0.24, 0.1, 7.05], [2.12, 5.58, 10.26], [9.63, 8.81, 6.35], [4.93, 2.96, 5.87], [1.1, 2.56, 3.93], [6.89, 8.21, 6.88], [2.54, 9.64, 0.23], [2.23, 1.84, 6.4], [5.23, 5.11, 0.49], [6.64, 1.55, 4.12], [8.56, 9.89, 0.2], [4.65, 0.13, 11.18], [4.49, 0.53, 5.3], [7.43, 7.16, 11.07], [3.48, 10.57, 8.98], [4.11, 4.96, 8.3], [4.22, 1.6, 8.09], [0.66, 9.04, 8.8], [6.98, 0.61, 1.55], [9.09, 2.7, 9.32], [4.62, 2.65, 10.57], [2.94, 9.27, 2.88], [0.59, 8.63, 3.44], [2.48, 4.57, 2.12], [1.37, 0.64, 9.52], [9.88, 1.05, 0.23], [3.58, 3.66, 3.96], [5.78, 5.64, 6.11], [1.52, 6.38, 7.97], [4.07, 7.53, 7.32], [7.22, 3.21, 0.3], [5.04, 8.8, 1.14], [8.86, 8.53, 8.75], [2.48, 1.64, 0.56], [6.09, 10.64, 7.31], [11.0, 9.15, 0.75], [5.89, 10.1, 3.26], [10.57, 6.26, 6.21], [8.71, 11.16, 7.93], [0.47, 2.98, 1.41], [1.72, 6.33, 4.03], [6.2, 7.7, 4.21], [7.6, 5.6, 1.9], [4.02, 8.56, 4.97], [4.37, 6.64, 2.75], [8.41, 4.65, 6.96], [8.98, 4.81, 10.98], [5.07, 2.49, 2.02], [9.18, 3.33, 2.27], [8.55, 4.47, 4.57], [10.39, 6.21, 8.98]], "Ta": [[0.02, 7.06, 4.52], [10.02, 4.33, 5.9], [9.15, 5.18, 2.77], [0.68, 1.31, 5.61], [7.29, 11.27, 3.32], [5.49, 7.46, 5.95], [4.78, 8.44, 3.07], [0.89, 4.7, 8.92], [7.9, 1.48, 8.53], [4.41, 11.27, 7.08], [1.41, 8.86, 1.55], [8.09, 9.74, 6.76], [4.71, 2.06, 4.0], [5.94, 1.82, 0.37], [7.03, 5.2, 11.23], [1.49, 10.59, 8.27], [3.3, 6.56, 8.73], [1.58, 1.55, 2.14], [1.83, 4.4, 4.14], [10.0, 10.75, 1.17], [4.36, 9.48, 10.84], [7.77, 8.74, 10.25]], "Zr": [[10.76, 7.75, 7.73], [4.67, 4.72, 2.36], [6.75, 3.95, 5.66], [9.86, 3.07, 0.45]]}}, "density": {"method": "The volume that VASP's r²SCAN+rVV10 gave after the learned potential's quench.", "known_error": "It was 4% from the measured density (root mean square) in 45 oxide glasses and dense films.", "g_per_cm3": 7.42}, "thermal_conductivity": {"method": "Calculated by the harmonic theory of Allen and Feldman, in r²SCAN+rVV10 without spin, by our plane-wave PAW DFT code. That relaxed the cell's atoms again at its volume, to 0.003 eV/Å, and found its force constants by perturbation theory, at 500 eV and Γ. They were interpolated to 4×4×4 wavevectors, with the long-ranged forces of the Born charges. A mode's diffusivity sums its couplings to the others by the heat flux, and we gave that sum's delta function a Gaussian's standard deviation of 1.1 meV, which is four spacings of the lower half of the modes. The modes have Bose–Einstein statistics, and the structure is frozen at every temperature. Anharmonicity, the long free paths of sound waves, any electrons' heat and a film's interfaces are left out.", "known_error": "It usually reads low, and it failed its check on films. For about 55 bulk oxide glasses at room temperature, it gave a median 0.8 of the measured value, and 0.65 to 1.1 for eight in ten. About a quarter of those were measured as diffusivities, which we multiplied by our own heat capacities. For 19 oxide and nitride films the median was 0.8 too, but that range was 0.5 to 1.6, and it predicted the changes between one laboratory's films no better than assuming none. In–Zn and In–Ga–Zn oxides read 0.45 to 0.75, and no oxide of Hf or Zr could be checked. Other temperatures are nearly unchecked, and the cold values can be much lower still, as Si₃N₄'s was at 100 K.", "at_300_k_w_per_m_k": 0.662, "along_x_y_and_z_at_300_k_w_per_m_k": [0.607, 0.671, 0.709], "by_temperature_w_per_m_k": {"100 K": 0.352, "150 K": 0.469, "200 K": 0.553, "250 K": 0.616, "300 K": 0.662, "400 K": 0.724, "500 K": 0.76, "600 K": 0.782}}, "dielectric_response": {"method": "Perturbation theory in r²SCAN+rVV10 by our DFT code, on a shifted 2×2×2 mesh, with the ions' part from the harmonic modes at Γ. One soft mode can dominate that part in a cell.", "known_error": "These weren't themselves checked against measurements. In 356 oxide cells both constants were a median 2% above those of a method in VASP, whose static constant erred by about 25% against measured oxides. That one was 1.6 to 1.8 times too high for five of nine films with much La or Zr, and only 0.4 to 0.6 of the four highest measured constants, those of Nb₂O₅, SrTa₂O₆, LaLuO₃ and a bismuth borate.", "electronic_dielectric_constant": 4.21, "static_dielectric_constant": 17.5, "mean_born_charges_e": {"Hf": 5.21, "O": -2.44, "Ta": 5.9, "Zr": 5.62}}, "run_times": ["r²SCAN+rVV10 relaxation, perturbation theory with a field and Allen–Feldman sums in our DFT code (104 atoms): 663 s on 16 vCPUs (AMD EPYC)."]}